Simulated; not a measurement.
{"formula": "CaCuP", "space_group": "P6_3/mmc", "property": "Seebeck coefficient against doping and temperature", "of": {"carriers": "holes"}, "method": {"name": "Boltzmann equation at a constant relaxation time, on HSE06's bands with spin–orbit coupling, as our own script fitted them to its levels and r²SCAN's", "program": "The DFT code and BoltzTraP2 26.3.1", "known_error": "In our tests on five undoped semimetals at 300 K, it had the wrong sign in two, and missed the measured coefficients by 8 to 79 μV/K, while it gave another, Fe₂VAl, a false gap of about 1 eV. In later tests with the DFT code on ScAs and WSi₂, whose bands overlap by over 1 eV, it had the right signs, and missed their small coefficients by up to 7 μV/K. In our tests on 16 doped crystals with gaps under 1 eV in r²SCAN, it missed 66 measured coefficients by 20 μV/K in the median, and nine in ten by under 70."}, "notes": ["BoltzTraP2 interpolated the bands from 197 k-points that symmetry leaves distinct, and misses further points near the edges by about 3 meV.", "The undoped values hang on the gap, and the coefficient above all on the assumption that electrons and holes have the same relaxation time. At 300 K they hold only for a perfect crystal, since a real one's defects can outnumber so few carriers.", "Each mass is that of one parabolic band with as many holes and the same conductivity or Seebeck coefficient. Those are of the holes alone, and count the undoped crystal's own among them.", "The values without an axis are for grains of all orientations side by side.", "While one sign of carrier conducts, the coefficient depends on how the relaxation time changes with energy, and not on its length. The second set of values has scattering in proportion to the density of states, which in doped crystals missed measurements by more, nearly always falling short, and sometimes had the wrong sign.", "The highest power factor is sought among the dopings of 10¹⁷ to 10²¹ per cm³ that give the coefficient the carriers' own sign, and leave the Fermi level within 0.5 eV of the gap.", "Doping only moves the Fermi level in the static crystal's bands, which is crude at 10²¹ per cm³. Phonon drag and polarons are left out, and whether the crystal can be so doped or so heated isn't calculated."], "caution": "Some of these results are doubtful; see the notes after them.", "values": {"net_doping_per_cm3": [1e+18, 1e+19, 1e+20, 1e+21], "seebeck_coefficient_microvolt_per_K": {"300 K": [376, 192, 63, null], "600 K": [261, 274, 116, null], "900 K": [134, 200, 157, null]}, "seebeck_coefficient_with_scattering_by_density_of_states_microvolt_per_K": {"300 K": [298, 134, 34, null], "600 K": [338, 217, 71, null], "900 K": [251, 227, 103, null]}, "seebeck_coefficient_by_axis_microvolt_per_K": {"a": {"300 K": [376, 193, 63, null], "600 K": [301, 276, 117, null], "900 K": [183, 227, 158, null]}, "c": {"300 K": [372, 189, 59, null], "600 K": [-19, 249, 109, null], "900 K": [-159, -12, 139, null]}}, "conductivity_over_relaxation_time_1e18_per_ohm_m_s": {"300 K": [0.12, 1.2, 11, null], "600 K": [0.28, 1.2, 11, null], "900 K": [1.5, 2.0, 10, null]}, "conductivity_over_relaxation_time_by_axis_1e18_per_ohm_m_s": {"a": {"300 K": [0.17, 1.7, 15, null], "600 K": [0.36, 1.6, 15, null], "900 K": [2.0, 2.7, 14, null]}, "c": {"300 K": [0.034, 0.34, 2.9, null], "600 K": [0.1, 0.32, 2.8, null], "900 K": [0.67, 0.69, 2.6, null]}}, "undoped_seebeck_coefficient_microvolt_per_K": {"300 K": 348, "600 K": 177, "900 K": 123}, "undoped_seebeck_coefficient_with_scattering_by_density_of_states_microvolt_per_K": {"300 K": 669, "600 K": 357, "900 K": 254}, "undoped_seebeck_coefficient_by_axis_microvolt_per_K": {"a": {"300 K": 447, "600 K": 240, "900 K": 175}, "c": {"300 K": -195, "600 K": -176, "900 K": -176}}, "undoped_conductivity_over_relaxation_time_1e18_per_ohm_m_s": {"300 K": 0.0015, "600 K": 0.22, "900 K": 1.5}, "undoped_conductivity_over_relaxation_time_by_axis_1e18_per_ohm_m_s": {"a": {"300 K": 0.0019, "600 K": 0.28, "900 K": 1.9}, "c": {"300 K": 0.00069, "600 K": 0.1, "900 K": 0.67}}, "undoped_carriers_of_each_sign_per_cm3": {"300 K": 9100000000000000.0, "600 K": 1.5e+18, "900 K": 1e+19}, "fermi_level_below_the_valence_band_top_eV": {"300 K": [-0.04, 0.03, 0.18, null], "600 K": [-0.11, -0.02, 0.17, null], "900 K": [-0.08, -0.05, 0.14, null]}, "conductivity_mass_in_electron_masses": {"300 K": [0.23, 0.23, 0.25, null], "600 K": [0.24, 0.24, 0.26, null], "900 K": [0.26, 0.26, 0.27, null]}, "seebeck_mass_in_electron_masses": {"300 K": [0.4, 0.42, 0.46, null], "600 K": [0.44, 0.44, 0.47, null], "900 K": [0.46, 0.46, 0.48, null]}, "highest_power_factor_over_relaxation_time_1e10_W_per_m_K2_s": {"300 K": 5.1, "600 K": 15, "900 K": 27}, "doping_at_that_power_factor_per_cm3": {"300 K": 3e+19, "600 K": 8e+19, "900 K": 2e+20}, "seebeck_coefficient_at_that_power_factor_microvolt_per_K": {"300 K": 121, "600 K": 128, "900 K": 129}, "gap_of_these_bands_eV": 0.4}, "structure": {"cell": {"a": 4.01, "c": 7.895}, "sites": [["Ca", "2a", 0, 0, 0], ["Cu", "2c", "1/3", "2/3", 0.25], ["P", "2d", "1/3", "2/3", 0.75]], "relaxed_in": "r²SCAN", "starting_structure": "a calculated one from the Materials Project"}, "ground_state": {"method": "r²SCAN", "program": "dft", "energy_above_hull_meV_per_atom": 0, "magnetic_order": "none"}, "notes_on_the_results": {"notes": ["The bands are r²SCAN's, corrected by a fit to HSE06's own levels at 42 k-points. Near the edges the fit misses a point that is left out of it by about 1 meV, on average.", "The bands have a gap of 0.40 eV, against an overlap of 0.06 eV in r²SCAN with spin–orbit coupling.", "Within 0.3 eV of their top, the valence bands have maxima at Γ (one valley) and at Γ (one valley, 0.03 eV lower).", "If the real crystal has a gap, even HSE06 may leave it too narrow or closed, since the structure was relaxed without one, which can move the bonds that set it.", "The undoped crystal's own electrons and holes change the coefficient by 10 μV/K or more up to 10¹⁸ per cm³ at 600 K and up to 10¹⁹ at 900 K, and the second set's often at heavier doping and lower temperature too. Those values hang on the gap, and on giving electrons and holes the same relaxation time.", "A null Seebeck coefficient at one doping is where the Fermi level would lie over 0.5 eV beyond the gap, which wasn't calculated.", "The remaining notes are on the crystal's structure and ground state.", "The ground state's bands, in r²SCAN, touch or overlap only slightly, and that functional can close a real gap."]}, "run_times": {"this_property": ["r²SCAN+SOC single point with band energies, 5 runs (6 atoms, 600 k-points): from 8 s (bands at 9 k-points) to 14 s (bands at 104 k-points) on 16 vCPUs (AMD EPYC), summing to 55 s.", "Gaussian-process model of a hybrid's correction to the bands, 3 runs: 1 s each on 4 vCPUs (AMD EPYC), summing to 3 s.", "HSE06+SOC single point with band energies, 2 runs (6 atoms, 75 k-points, light settings): 64 s (bands at 18 k-points) and 75 s (bands at 14 k-points) on 16 vCPUs (AMD EPYC).", "BoltzTraP2, band interpolation and Boltzmann transport (6 atoms, 6 bands, 197 irreducible k-points): 16 s on 4 vCPUs (Intel Xeon).", "BoltzTraP2, band interpolation and search for valleys (6 atoms, 6 bands, 197 irreducible k-points): 15 s on 4 vCPUs (AMD EPYC).", "Together these used 54 vCPU-minutes."]}}